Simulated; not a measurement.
{"formula": "Ba2Pt3Zn5", "space_group": "Ibam", "property": "orbital make-up of the electronic states", "method": {"name": "r²SCAN, with Löwdin's projections of the states", "program": "our DFT code", "known_error": "In our tests on 61 crystals, our DFT code and VASP agreed within 0.05 eV on a centre and 1 point on a share nine times in ten, but another choice of orbitals often changes a share by 10 to 60% of itself, and typically moves a centre by 0.1 eV, or by 0.3 for an early metal's d and 0.7 for a metal's p."}, "notes": ["Our DFT code projects the states on free atoms' orbitals, made orthogonal by Löwdin's method, and our own script averages over energy, so counts and shares are approximate.", "A shell's centre is the mean energy of the middle 80% of its filled states, over all its element's atoms, and its marks are the means around their 10% and 90% points. Its count includes its share of the bonds, so a formally empty shell has one too.", "In our tests against measurement (in arXiv:1505.05245 and arXiv:2007.11150), r²SCAN put the d states of Zn and Cd 1.6 to 3.2 eV too high.", "Energies are from the Fermi level, and states are counted down to −12 eV, or −17 for Ba 5p and Zn 3d. A shell may have gaps between its marks, so its centre is a mean and needn't be a level. Weight in a distant band can pull a mark far out, and the centre too.", "Densities of states are of both spins, and are converged to about 5%, except beside narrow peaks and in dips. Those at the Fermi level are averaged over about 0.1 eV, so beside a steep edge they take in its tail.", "The empty d shell of Ba is projected on for the shares, and not for the counts.", "The d shell of Ba is wide enough to take in part of the neighbours' states, so its weight at the Fermi level can be too high.", "These states are calculated without spin–orbit coupling, which would split Ba 5p and Pt 5d."], "caution": "Some of these results are doubtful; see the notes after them.", "values": {"filled_shells": {"Ba 5p": {"electrons_per_atom": 6.0, "centre_eV": -13.39, "lower_mark_eV": -13.5, "upper_mark_eV": -12.7}, "Pt 5d": {"electrons_per_atom": 9.4, "centre_eV": -2.98, "lower_mark_eV": -4.6, "upper_mark_eV": -2.0}, "Zn 3d": {"electrons_per_atom": 10.0, "centre_eV": -7.34, "lower_mark_eV": -7.6, "upper_mark_eV": -7.0}}, "states_at_the_fermi_level_per_eV_per_atom": 0.37, "mean_states_per_eV_per_atom_in_ranges_from_the_fermi_level": {"−1.5 to 0 eV": 0.34, "−0.3 to 0 eV": 0.4, "0 to 0.3 eV": 0.36, "0 to 1.5 eV": 0.49}, "shares_at_the_fermi_level_percent": {"Ba 5d": 25, "Pt 5d": 15, "Zn 3d": 1, "the rest": 59}, "states_at_the_fermi_level_per_eV_per_atom_of_its_element": {"Ba 5d": 0.47, "Pt 5d": 0.18, "Zn 3d": 0.007}}, "structure": {"cell": {"a": 10.49, "b": 12.947, "c": 6.196}, "sites": [["Ba", "8j", 0.2377, 0.1242, 0], ["Pt", "4a", 0, 0, 0.25], ["Pt", "8j", 0.1361, 0.3803, 0], ["Zn", "4b", 0.5, 0, 0.25], ["Zn", "8g", 0, 0.2682, 0.25], ["Zn", "8j", 0.1149, 0.8726, 0]], "relaxed_in": "r²SCAN", "starting_structure": "a calculated one from the Alexandria database"}, "ground_state": {"method": "r²SCAN", "program": "our DFT code", "energy_above_hull_meV_per_atom": 44, "magnetic_order": "none"}, "notes_on_the_results": {"notes": ["Within 1.5 eV of the Fermi level the density of states, per eV and atom and averaged over about 0.1 eV, is highest (0.56) at +0.75 eV. Within 1.5 eV of the Fermi level it is lowest (0.26) at −0.50 eV.", "The rest of the states lies in shells that aren't named, such as most elements' outer s, or in no orbital, as between the atoms. At the Fermi level it is so large that the named shells are a poor description. Most metals' empty p shells aren't projected on, so their neighbours' counts and shares take in part of that weight.", "The remaining notes are on the crystal's structure and ground state.", "The crystal's relaxation began in space group C2/c with 20 atoms in the primitive cell, and ended within 0.03 Å of the higher symmetry of space group Ibam."]}, "run_times": {"this_property": ["Our DFT code, r²SCAN single point with density of states, 2 runs (20 atoms, 175 k-points, 768-point k-mesh for the density of states): 3.0 to 3.8 min each on 16 vCPUs (Intel Xeon).", "Of these, the runs added for the analysis of the shells (methods run: r²SCAN) used 48 vCPU-minutes.", "Of these, the runs added for the analysis of the Fermi level (methods run: r²SCAN) used 60 vCPU-minutes.", "A calculation may also rest on runs that weren't added for it."]}}